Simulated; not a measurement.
{"formula": "K2HfH6", "space_group": "P-62m", "property": "point defect", "of": {"defect": "Tb on K's site"}, "method": {"name": "r²SCAN supercell at one k-point, searched from several starting structures in PBEsol, corrected for its size, and set against HSE06's band edges, with the 4f electrons of Tb held in the core, as many as Tb³⁺ has", "program": "VASP 6.6.1, with our DFT code for the band edges and the permittivity, and pydefect 0.10.1 for the correction", "known_error": "This sort of defect wasn't checked systematically, but donors' levels deeper than 0.1 eV were 0.4 eV from measured ones on average, and anion vacancies' 0.6 eV; any level at which the 4f shell of Tb gains or loses an electron is missing, and so is any charge that needs one; formation energies were 0.5 eV off for Schottky and Frenkel pairs, nearly all in halides, and a like calculation of neutral oxygen vacancies was 0.8 eV off."}, "notes": ["Charges from +2 to −2 were calculated, in a supercell of 81 atoms whose images lie 9.8 Å apart. There, at one mean-value k-point, away from Γ, VASP relaxed 23 defect structures with PBEsol, and then, with r²SCAN, the best at each charge that the defect held. A relaxation stops, often at its first step in the second functional, once it is predicted to gain under 4 meV more in the first or 8 meV in the second, and that gain is counted. One that runs out of steps may have up to 50 meV left. The size correction (after Kumagai and Oba) uses a static permittivity of 5.9 to 8.9 by axis.", "The remaining notes are on the crystal's structure and ground state.", "The gap in r²SCAN is typically 20 to 30% too narrow, by our tests."], "caution": "Some of these results are doubtful; see the notes after them.", "structure": {"cell": {"a": 6.318, "c": 3.257}, "sites": [["K", "2c", "1/3", "2/3", 0], ["Hf", "1b", 0, 0, 0.5], ["H", "3f", 0.1972, 0, 0], ["H", "3g", 0.6916, 0, 0.5]], "relaxed_in": "r²SCAN", "starting_structure": "a guess, made by putting other elements into another crystal's structure, and relaxing or resizing it with learned potentials"}, "values": {"host_band_gap_eV": 4.88, "stable_charges": [2, 1, 0, -1], "transition_levels": [{"charges": "+2/+1", "above_valence_band_eV": 3.46, "below_conduction_band_eV": 1.42}, {"charges": "+1/0", "above_valence_band_eV": 4.01, "below_conduction_band_eV": 0.88}, {"charges": "0/-1", "above_valence_band_eV": 4.56, "below_conduction_band_eV": 0.32}], "formation_energy_with_fermi_level_at_valence_band_top_eV": {"+2": -4.64, "+1": -1.18, "0": 2.83, "-1": 7.39, "-2": 12.97}, "formation_energy_with_fermi_level_in_mid_gap_eV": 0.24, "growth_for_these_energies": {"chemical_potentials_from_elements_at_0_K_eV": {"Tb": -1.27, "K": -0.02}, "in_equilibrium_with": ["solid KH from the Materials Project", "solid HfH₂ from the Materials Project", "solid TbH₂ from the Materials Project"]}, "unpaired_electrons_outside_4f_shells": {"+2": 0, "+1": 1, "0": null, "-1": 1}, "capture_of_a_carrier": {"charge_before": 1, "captures": "hole", "zero_phonon_line_eV": 3.46, "relaxation_energy_eV": 0.37, "mean_phonon_energy_meV": 89, "huang_rhys_factor": null, "classical_barrier_to_nonradiative_capture_eV": 6.47, "emission_peak_if_radiative_eV": 3.09, "emission_width_at_300_K_eV": 0.44}}, "ground_state": {"method": "r²SCAN", "program": "our DFT code", "energy_above_hull_meV_per_atom": 0, "magnetic_order": "none"}, "notes_on_the_results": {"notes": ["Aligned by the mean electrostatic potential, HSE06's valence-band top lies 0.40 eV below r²SCAN's, and its conduction-band bottom 0.26 eV above r²SCAN's, whose gap is 4.23 eV with the supercell's settings. These values leave out spin–orbit coupling, which narrows the ground state's gap by 0.10 eV. Unless it is said below, a deep level stays put while those edges move, so its depth changes by that edge's shift.", "At a charge of +2, it has 9 H at 2.31 to 2.36 Å, where K had 9 H at 2.64 to 2.73 Å. At a charge of +1, with one unpaired electron and 54% of the atoms' spin on one Tb and two Hf, it has 9 H at 2.26 to 2.50 Å, where K had 9 H at 2.64 to 2.73 Å. At a charge of 0, it has 8 H at 2.19 to 2.71 Å, where K had 9 H at 2.64 to 2.73 Å (of which 1 H is now 2.99 Å away), and lies 0.4 Å off the site. At a charge of −1, with one unpaired electron and 41% of the atoms' spin on one Tb, it has 6 H at 2.19 to 2.41 Å, where K had 9 H at 2.64 to 2.73 Å (of which 3 H are now 2.94 to 3.07 Å away), and lies 0.5 Å off the site.", "At a charge of −2 it or the atoms near it can rearrange, but the best such structure that was found misses being stable by 0.70 eV where it comes nearest: it has 8 H at 2.18 to 2.92 Å, where K had 9 H at 2.64 to 2.73 Å (of which 1 H is now 3.15 Å away), and lies 0.5 Å off the site.", "By these energies the crystal can't form from H₂ at 1000 K and 1 bar (−0.71 eV for H), so the growth that needs the least of that gas is taken, whether or not it is the best.", "At a charge of +1 the defect can capture a hole from the valence-band top, which frees 3.46 eV. The atoms then move, by 2.0 amu^½ Å in mass-weighted distance, and give 0.37 eV to phonons, so the emission peaks at 3.09 eV. Of that relaxation, 0.23 eV is the correction for the cell's size, mostly for the ions' polarisation beyond it. The motion and its forces are only those within the cell. By the forces that set off that motion, the phonons' mean energy is 89 meV, and so the Huang–Rhys factor is 4.1. That makes the band 0.43 eV wide at half its height in the cold, and 0.44 eV at 300 K. The two states' parabolas cross 6.5 eV up, which is the classical barrier to capture without light. Any error in HSE06's gap passes into these energies. Stiff modes rule the phonons' mean energy, and far softer ones the atoms' motion, so that Huang–Rhys factor can't be trusted. This isn't the light of a transition within Tb's own d or f shells, which wasn't calculated. The hole is taken from its band's edge, though by this method it first traps itself in this crystal, by 0.85 eV, which would lower the zero-phonon line by as much. In our tests in GaN, this method's emission peaks were 0.15 to 0.9 eV too low.", "The spin isn't settled, since with two unpaired electrons the charge of 0 lies only about 0.01 eV higher than with none. The 4f electrons of Tb are held in the core, so any band edge, level or trapping that they would bring is left out.", "With the Fermi level less than 2.32 eV above the valence-band top its energy is below zero, so it would form until it had pushed the Fermi level back.", "By this method, the last electron at a charge of −1 is bound hardly more deeply, if at all, than one that traps itself in the perfect crystal, which gains perhaps 0.20 eV with its self-interaction avoided. So it may belong or pass to the host, and that charge may not be stable. Each charge's spin was chosen at a k-point that splits degenerate levels, and in PBEsol unless another came close there, so a higher one may be the true one. Only the nearest neighbours are listed, so longer bonds may be left out. HSE06 often makes so wide a gap too narrow, by a few tenths of an eV or, in the widest, by over 2 eV, so levels may lie further from one edge or both than is given, and one just inside the true gap may be missed. The edges' error also passes into the formation energies of charged states, and of those with a shallow or localised carrier."]}, "run_times": {"this_property": ["Our DFT code, r²SCAN single point (9 atoms, 112 k-points): 7 s on 4 vCPUs (Intel Xeon).", "Our DFT code, HSE06 single point with band energies (9 atoms, 54 k-points, bands at 4 k-points): 17 s on 16 vCPUs (Intel Xeon).", "Our DFT code, r²SCAN single point with band energies (9 atoms, 225 k-points, bands at 4 k-points): 13 s on 4 vCPUs (Intel Xeon).", "Our DFT code, r²SCAN DFPT Γ-point phonons, permittivity and Born charges with their ground state (9 atoms, 112 k-points, further k-points of its own for the field's response): 12 s on 16 vCPUs (Intel Xeon).", "pydefect, finite-size charge corrections, 23 runs: 2 to 3 s each on 4 vCPUs, summing to 53 s.", "Its runs, timed or not, include those on the perfect crystal, and any on an element, but not those behind its hull of competing phases."]}}